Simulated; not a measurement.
{"formula": "Lu3AlO6", "space_group": "Cmc2_1", "property": "point defect", "of": {"defect": "Cl on O's site", "site": ["O", "4a", 0, 0.4572, 0.7091]}, "method": {"name": "r²SCAN supercell at one k-point, searched from several starting structures in PBEsol, relaxed in VASP, given its energies by single points in our DFT code, corrected for its size, and set against HSE06's band edges", "program": "VASP 6.6.1 for the supercells' structures, with our DFT code for their energies, our DFT code for the band edges and the permittivity, and pydefect 0.10.1 for the correction", "known_error": "Twenty donors' levels were 0.15 eV from measured ones on average, but the seven deeper than 0.1 eV were 0.4 off and the worst 1.4; formation energies were 0.5 eV off for Schottky and Frenkel pairs, nearly all in halides, and a like calculation of neutral oxygen vacancies was 0.8 eV off. All those tests but the oxygen vacancies' had VASP's energies for the supercells, and not our DFT code's. The cells weren't relaxed again in our DFT code, which would usually change the energies only slightly. A capture's relaxation and emission peak are more sensitive to that."}, "notes": ["The remaining notes are on the crystal's structure and ground state.", "The gap in r²SCAN is typically 20 to 30% too narrow, by our tests."], "caution": "Some of these results are doubtful; see the notes after them.", "values": {"host_band_gap_eV": 5.79, "stable_charges": [1, 0, -1], "transition_levels": [{"charges": "+1/0", "above_valence_band_eV": 5.05, "below_conduction_band_eV": 0.74}, {"charges": "0/-1", "above_valence_band_eV": 5.23, "below_conduction_band_eV": 0.56}], "formation_energy_with_fermi_level_at_valence_band_top_eV": {"+1": -1.75, "0": 3.3, "-1": 8.53}, "formation_energy_with_fermi_level_in_mid_gap_eV": 1.14, "growth_for_these_energies": {"favours_the_defect": "most", "chemical_potentials_from_elements_at_0_K_eV": {"Cl": -3.27, "O": -5.53}, "in_equilibrium_with": ["the phases into which the crystal would decompose, in its place", "solid Lu₂O₃ from the Materials Project", "solid Lu₃Al₅O₁₂ from the Materials Project", "solid LuAl₃ from the Materials Project", "solid LuOCl (structure by analogy)"]}, "unpaired_electrons": {"+1": 0, "0": 1, "-1": 0}, "capture_of_a_carrier": {"charge_before": 0, "captures": "hole", "zero_phonon_line_eV": 5.05, "relaxation_energy_eV": null, "mean_phonon_energy_meV": null, "huang_rhys_factor": null, "classical_barrier_to_nonradiative_capture_eV": null, "emission_peak_if_radiative_eV": null, "emission_width_at_300_K_eV": null}}, "structure": {"cell": {"a": 8.642, "b": 10.806, "c": 5.269}, "sites": [["Lu", "4a", 0, 0.1023, 0], ["Lu", "8b", 0.192, 0.3947, 0.0486], ["Al", "4a", 0, 0.3049, 0.5818], ["O", "4a", 0, 0.2852, 0.2499], ["O", "4a", 0, 0.4572, 0.7091], ["O", "8b", 0.1553, 0.2367, 0.7508], ["O", "8b", 0.1609, 0.0178, 0.2749]], "relaxed_in": "r²SCAN", "starting_structure": "a calculated one from the Materials Project"}, "ground_state": {"method": "r²SCAN", "program": "our DFT code", "energy_above_hull_meV_per_atom": 30, "magnetic_order": "none"}, "notes_on_the_results": {"notes": ["Charges from +1 to −1 were calculated, in a supercell of 80 atoms whose images lie 10.1 Å apart. There, at one mean-value k-point, away from Γ, VASP relaxed twelve defect structures with PBEsol, and then, with r²SCAN, the best at each charge that the defect held. A relaxation stops, often at its first step in the second functional, once it is predicted to gain under 4 meV more in the first or 8 meV in the second, and that gain is counted. One that runs out of steps may have up to 50 meV left. The size correction (after Kumagai and Oba) uses a static permittivity of 12.8 to 13.6 by axis. Of three sites it is on the one that is lowest at a charge of +1, by 0.13 and 0.43 eV in PBEsol. Its other charges were started only there, and on another site its levels may differ. Of the four sites that O has, only three were calculated.", "Aligned by the mean electrostatic potential, HSE06's valence-band top lies 0.89 eV below r²SCAN's, and its conduction-band bottom 0.22 eV above r²SCAN's, whose gap is 4.67 eV with the supercell's settings. Unless it is said below, a deep level stays put while those edges move, so its depth changes by that edge's shift.", "The formation energies and levels are from single points in our DFT code with r²SCAN, at the same k-point, on the structures that VASP relaxed: the perfect cell's and the defect's at charges of +1, 0 and −1, and also as the trapped electron distorts it. The elements' energies are our DFT code's too, as the chemical potentials are. The structures, the spins, the orbitals that decide which states count and the relaxation that follows a capture are VASP's. So are r²SCAN's own gap and band edges above.", "At a charge of +1, it has 1 Al at 2.19 Å and 4 Lu at 2.66 to 2.74 Å, where O had 1 Al at 1.78 Å and 4 Lu at 2.46 to 2.53 Å. At a charge of 0, with one unpaired electron and 39% of the atoms' spin on one Al and two O, it has 1 Al at 2.34 Å, 4 Lu at 2.66 to 2.75 Å and 4 O at 2.75 to 2.85 Å, where O had 1 Al at 1.78 Å, 4 Lu at 2.46 to 2.53 Å and 4 O at 2.74 to 2.79 Å. At a charge of −1, it has 1 Al at 2.48 Å, 4 Lu at 2.65 to 2.75 Å and 8 O at 2.75 to 2.99 Å, where O had 1 Al at 1.78 Å, 4 Lu at 2.46 to 2.53 Å and 8 O at 2.74 to 3.05 Å, and one Al atom has moved 0.8 Å away from the defect's site.", "These energies put the crystal 30 meV per atom above its competing phases of other formulas, which is within the functional's error, so it is taken as level with them, which narrows the chemical potentials' range or fixes them.", "At a charge of 0 the defect can capture a hole from the valence-band top, which frees 5.05 eV. The energy that the atoms then give to phonons is too sensitive to the small forces that were left on the initial structure, so it isn't given, and nor is what follows from it. Any error in HSE06's gap passes into these energies.", "Cl₂ and O₂ are taken as no richer than at 1000 K and 1 bar, and all else is at 0 K. With the Fermi level less than 1.75 eV above the valence-band top its energy is below zero, so it would form until it had pushed the Fermi level back. The supercell's shape and volume were held, and the strain around this Cl reaches its images, so the formation energies may be too high or too low.", "The charge 0 is stable by only 0.09 eV, which is within this method's error, so it may not be stable at all. Only the nearest neighbours are listed, so longer bonds may be left out. HSE06 often makes so wide a gap too narrow, by a few tenths of an eV or, in the widest, by over 2 eV, so levels may lie further from one edge or both than is given, and one just inside the true gap may be missed. The edges' error also passes into the formation energies of charged states, and of those with a shallow or localised carrier."]}, "run_times": {"this_property": ["Our DFT code, r²SCAN single point (20 atoms, 48 k-points): 12 s on 4 vCPUs (AMD EPYC).", "Our DFT code, HSE06 single point with band energies (20 atoms, 36 k-points, bands at 1 k-point): 77 s on 16 vCPUs (AMD EPYC).", "Our DFT code, r²SCAN single point with band energies (20 atoms, 90 k-points, bands at 4 k-points): 28 s on 4 vCPUs (AMD EPYC).", "Our DFT code, r²SCAN DFPT Γ-point phonons, permittivity and Born charges with their ground state (20 atoms, 48 k-points, further k-points of its own for the field's response): 64 s on 16 vCPUs (AMD EPYC).", "pydefect, finite-size charge corrections, 21 runs: 2 to 4 s each on 4 vCPUs (AMD EPYC), summing to 65 s.", "Our DFT code, r²SCAN single point, 5 runs (80 atoms, 1 k-point): from 33 s to 2.2 min (spin-polarised) on 4 vCPUs (Intel Xeon), summing to 8.1 min.", "Our DFT code, r²SCAN single point with band energies (20 atoms, 90 k-points, bands at 14 k-points): 54 s on 4 vCPUs (Intel Xeon).", "Its runs, timed or not, include those on the perfect crystal, and any on an element, but not those behind its hull of competing phases."]}}